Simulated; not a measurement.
{"formula": "IrTe7Cl7", "space_group": "P-1", "property": "Bader charges", "method": {"name": "r²SCAN+rVV10, with Bader's analysis of the density", "program": "our DFT code", "known_error": "In our tests on over 100 crystals, our DFT code's and VASP's mean charges of an element differed by 0.01 e in the median, and by about 0.3 e at most, in perchlorates, where our DFT code's match a calculation with all the electrons."}, "notes": ["Sites are numbered by element in the order of the structure's list, and are given only where an element's atoms differ by 0.05 e or more.", "A Bader charge is not an oxidation state: in a salt it's usually smaller, and in an alloy it also counts how the atoms share the space.", "Our own script averages the atoms' charges, and gives any maximum of the density on a bond between two like atoms of a non-metal or metalloid to those atoms.", "The values leave out spin–orbit coupling.", "The remaining notes are on the crystal's structure and ground state.", "With spin–orbit coupling a gap in r²SCAN+rVV10 is usually too narrow, so it needn't be nearer the real one than the gap without."], "caution": "The crystal's structure or ground state is in some doubt; see the notes after the results.", "values": {"mean_charges_e": {"Ir": -0.39, "Te": 0.6, "Cl": -0.54}, "charges_of_unlike_sites_e": {"Te1": 0.49, "Te2": 1.2, "Te3": 0.31, "Te4": 0.34, "Te5": 0.46, "Te6": 1.24, "Te7": 0.15, "Cl1": -0.53, "Cl2": -0.57, "Cl3": -0.54, "Cl4": -0.46, "Cl5": -0.59, "Cl6": -0.53, "Cl7": -0.58}, "mean_basin_volumes_Å3": {"Ir": 19.9, "Te": 27.8, "Cl": 29.5}}, "structure": {"cell": {"a": 9.197, "b": 10.013, "c": 11.305, "alpha": 69.13, "beta": 67.23, "gamma": 66.54}, "sites": [["Ir", "2i", 0.0751, 0.1499, 0.3379], ["Te", "2i", 0.0459, 0.6522, 0.5172], ["Te", "2i", 0.0575, 0.6528, 0.8472], ["Te", "2i", 0.0705, 0.1572, 0.7007], ["Te", "2i", 0.1977, 0.9433, 0.5339], ["Te", "2i", 0.2138, 0.9405, 0.197], ["Te", "2i", 0.3466, 0.2371, 0.2236], ["Te", "2i", 0.356, 0.6957, 0.3812], ["Cl", "2i", 0.0149, 0.1549, 0.0222], ["Cl", "2i", 0.1968, 0.5163, 0.183], ["Cl", "2i", 0.2145, 0.4474, 0.715], ["Cl", "2i", 0.327, 0.6702, 0.7891], ["Cl", "2i", 0.3366, 0.263, 0.4621], ["Cl", "2i", 0.3527, 0.2591, -0.0029], ["Cl", "2i", 0.4557, 0.0376, 0.7713]], "relaxed_in": "r²SCAN+rVV10", "starting_structure": "a calculated one from the Materials Project"}, "ground_state": {"method": "r²SCAN+rVV10", "program": "our DFT code", "energy_above_hull_meV_per_atom": 0, "magnetic_order": "none"}, "notes_on_the_results": {"notes": ["The remaining notes are on the crystal's structure and ground state.", "The ground state's band edges weren't searched for again with spin–orbit coupling, so its gap with that may be too wide.", "In our tests on crystals of molecules, so narrow a gap in r²SCAN+rVV10 was typically 25 to 40% narrower than HSE06's."]}, "run_times": {"this_property": ["Our DFT code, r²SCAN+rVV10 single point with Bader charges (30 atoms, 48 k-points): 50 s on 16 vCPUs (Intel Xeon)."]}}